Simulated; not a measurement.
{"formula": "YCu3(OH)6Cl3", "space_group": "P-3m1", "property": "Bader charges", "method": {"name": "r²SCAN+U (U = 3 eV on Cu), with Bader's analysis of the density", "program": "our DFT code", "known_error": "In our tests on over 100 crystals, our DFT code's and VASP's mean charges of an element differed by 0.01 e in the median, and by about 0.3 e at most, in perchlorates, where our DFT code's match a calculation with all the electrons."}, "notes": ["A Bader charge is not an oxidation state: in a salt it's usually smaller, and in an alloy it also counts how the atoms share the space.", "Our own script averages the atoms' charges, and gives any maximum of the density on a bond between two like atoms of a non-metal or metalloid to those atoms.", "The remaining notes are on the crystal's structure and ground state.", "In our tests on ten oxides and oxychlorides of divalent Cu, the gap in r²SCAN with a U missed measured ones by 0.4 eV on average, and was from 1.0 too narrow to 0.4 too wide.", "r²SCAN+U can choose the wrong magnetic order, or give one to a crystal that really has none."], "caution": "The crystal's structure or ground state is in some doubt; see the notes after the results.", "values": {"mean_charges_e": {"Y": 2.33, "Cu": 1.24, "O": -1.24, "H": 0.61, "Cl": -0.76}, "mean_basin_volumes_Å3": {"Y": 12.5, "Cu": 10.1, "O": 12.9, "H": 2.2, "Cl": 29.5}}, "structure": {"cell": {"a": 6.767, "c": 5.597}, "sites": [["Y", "1a", 0, 0, 0], ["Cu", "3e", 0.5, 0, 0], ["O", "6i", 0.191, 0.809, 0.1335], ["H", "6i", 0.2058, 0.7942, 0.3048], ["Cl", "1b", 0, 0, 0.5], ["Cl", "2d", "1/3", "2/3", 0.6342]], "relaxed_in": "r²SCAN+U (U = 3 eV on Cu)", "starting_structure": "a calculated one from the Open Quantum Materials Database"}, "ground_state": {"method": "r²SCAN+U", "program": "our DFT code", "energy_above_hull_meV_per_atom": 0, "magnetic_order": "antiferromagnetic", "kind_of_order_is_decided_in_this_method": false}, "notes_on_the_results": {"notes": ["The remaining notes are on the crystal's structure and ground state.", "The magnetic order is undecided, since the lowest states are too close to rank with confidence.", "The gap depends on the order: in r²SCAN+U and on the same k-points, another state, with a net moment of 1.0 μB per formula unit, has a gap that is 0.14 eV narrower.", "In its magnetic order, a distortion shifts atoms by up to 0.02 Å, which is averaged out in the structure that is given."]}, "run_times": {"this_property": ["Our DFT code, r²SCAN+U single point with Bader charges (38 atoms, 144 k-points, spin-polarised): 71 s on 16 vCPUs (AMD EPYC)."]}}